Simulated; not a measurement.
{"what": "Modifying a surface, as before an etch: H replaced by F, on Ge(110), with one H on each top Ge atom", "coverage": "6 exchanges in the cell, which is 4.4 per nm², or 1 for each (1×1) cell of the unreconstructed face", "series": "The coverage changes, through 1, 3, 6, 9 and 12 in the cell.", "method": "Plane-wave PAW DFT in our DFT code, with a smooth cutoff centred on 570 eV, a Γ-centred 3×3 mesh, a dipole correction, and Gaussian smearing of 0.02 eV, extrapolated to zero. Slabs and gases were relaxed in r²SCAN+rVV10. RPBE, rev-vdW-DF2 and HSE06 are single points on the r²SCAN+rVV10 structures and lattice, and of those only rev-vdW-DF2 has dispersion. The cell keeps the untreated lattice, so a modified layer can be strained. Energies have no zero-point, thermal or spin–orbit terms, and none is a barrier. Each slab's energy had a search for lower electronic states, spin-polarised ones included (a lighter one in HSE06). Each gas is the lowest of a few shapes, in each functional's own lowest spin, which needn't be the measured ground state.", "starting_surface": "Ge₆₀H₂₄, over 135.8 Å². The slab was cut from the bulk crystal, with 5 atomic layers and an H-capped back. The lowest layer and its H are held.", "search": "Basin hopping with short anneals, on the learned potentials PET-MAD-XS and PET-MAD-S (1.6), which have no spin, tried 10,409 structures, with the added atoms on the surface, in its bonds and beneath it. The lowest structures on like materials and with other added elements were also tried here, first on a learned potential. The surface's own atoms could move, but none was added or lost beyond the exchange, which fixes only the net composition. A structure didn't count if a molecule had come off (but for a hydride that hydrogen bonds hold), if two like added atoms had bonded, if one lay among the held atoms, or if it stood over 6 Å above the starting top. DFT calculated 16 of them and relaxed 15, with PET-MAD-S choosing the optimiser's steps. The lowest in this cell needn't be the real surface's form, nor one that it can reach.", "known_errors": "This kind's check against measurements passed for structures, and missed for energies and levels. In r²SCAN+rVV10, 25 bond lengths of adatoms on metals, Si and Ge were off by a mean 1.3% (0.03 Å), and the commonest site was right in all 30 layers, though for I on Ni(100) the lowest structure was a rebuilt one, and not the measured overlayer. It overbound H, O, Cl and I on metals by a mean 12% of the bond to the free atom (0.41 eV in 14 cases, against a mark of 8%), and by 28% in the four with a halogen. On those 14, rev-vdW-DF2 erred by 12% and RPBE by 5%. They take the lowest calculated coverage, which can be below the measured one. In r²SCAN+rVV10, eight changes of a work function, ionisation energy or electron affinity were off by a mean 38% (0.51 eV, against a mark of 25%), and 11 of 12 measured signs were right. The largest error was 87% (2.6 eV), for O on diamond, where the search found a rebuilt layer that the real surface needn't have. No binding energy was checked on a semiconductor. Against nine measured enthalpies of reactions among main-group gases, the bare electronic energies were off by a mean 2% (0.16 eV) in r²SCAN+rVV10, 8% in RPBE, 5% in rev-vdW-DF2 and 2% in HSE06. Against four of tungsten's fluorides, which also lack spin–orbit coupling, r²SCAN+rVV10 overbound by a mean 7% (0.9 eV). Removal energies haven't been checked against measurements, and aren't etch rates. They can jump by several eV between coverages, with how well the hole heals. Of about 1,600 whose remaining atoms another calculation also reached, a fifth were over 10% lower with the rest in its lowest known form. RPBE's removal energies can be far below the others'. In one test each on Si, TiN and HfO₂, relaxing the slabs in RPBE at its own volume raised them by 1, 5 and 19% (up to 0.65 eV), which closed under a fifth of that difference. A second search, twice as hard and from another seed, ended over 0.05 eV a cell above or below the first in 3 of 78 plain overlayers, and in 33 of 76 rebuilt layers. Those 33 differed by a median 3% of the mean reaction energy (0.04 eV), and four by over 10%. On the same structures and one k-point, VASP differed from our DFT code by a mean 0.7% in both 173 reaction energies (0.01 eV) and 100 removal energies (0.03 eV).", "lowest_structure_in_r²SCAN+rVV10": "The added atoms lie on the surface, and break none of its back bonds.", "reaction_energies_eV (negative is downhill)": [{"reaction": "H(surface) + HF(g) → F(surface) + H₂(g)", "mean_from_the_starting_surface": {"r²SCAN+rVV10": -0.4, "RPBE": -0.3, "rev-vdW-DF2": -0.41, "HSE06": -0.19}, "methods_on_its_sign": "they agree", "mean_from_3_to_6_in_the_cell": {"r²SCAN+rVV10": -0.37, "RPBE": -0.25, "rev-vdW-DF2": -0.37, "HSE06": -0.15}}, {"reaction": "H(surface) + 1/2 F₂(g) → F(surface) + 1/2 H₂(g)", "mean_from_the_starting_surface": {"r²SCAN+rVV10": -3.21, "RPBE": -3.0, "rev-vdW-DF2": -3.12, "HSE06": -3.09}, "methods_on_its_sign": "they agree"}], "taking_off_an_atom": {"about": "The energy to take one atom of the surface into the gas, alone or with ligands from within 5 Å. PET-MAD-S ranked up to 12 unlike atoms that have enough within that reach, mostly with only their own and the nearest others, and DFT relaxed what the easiest of those left behind. That had no further search, so each value is an upper bound on its reaction's energy in this cell. A lone atom was taken from a modified site. Bonds and moves are net changes, since a like atom can drop into the hole. Only these products were tried.", "from_this_surface": [{"leaves_as": "GeF(g)", "its_unpaired_electrons_in_r²SCAN+rVV10": 1, "energy_eV": {"r²SCAN+rVV10": 4.41, "RPBE": 3.11, "rev-vdW-DF2": 3.72, "HSE06": 4.05}, "methods_on_the_sign": "they agree", "bonds_cut": {"Ge–Ge": 3, "Ge–H": 1, "Ge–F": 1}, "net_bonds_gained_by_the_rest": {"Ge–Ge": 1, "Ge–H": 1}, "its_ligands": "It had none of its 1 ligand, and took 1 from other atoms.", "atoms_tried": 4, "largest_move_of_the_rest_Å": 2.15}, {"leaves_as": "GeF₂(g)", "its_unpaired_electrons_in_r²SCAN+rVV10": 0, "energy_eV": {"r²SCAN+rVV10": 3.33, "RPBE": 1.77, "rev-vdW-DF2": 2.4, "HSE06": 2.92}, "methods_on_the_sign": "they agree", "bonds_cut": {"Ge–F": 1, "Ge–Ge": 3}, "net_bonds_gained_by_the_rest": {"Ge–Ge": 1}, "its_ligands": "It had 1 of its 2 ligands, and took 1 from other atoms.", "atoms_tried": 3, "largest_move_of_the_rest_Å": 1.82}, {"leaves_as": "GeF₄(g)", "its_unpaired_electrons_in_r²SCAN+rVV10": 0, "energy_eV": {"r²SCAN+rVV10": 4.79, "RPBE": 3.06, "rev-vdW-DF2": 3.8, "HSE06": 4.34}, "methods_on_the_sign": "they agree", "bonds_cut": {"Ge–F": 4, "Ge–Ge": 3, "Ge–H": 1}, "net_bonds_gained_by_the_rest": {"Ge–H": 1}, "its_ligands": "It had none of its 4 ligands, and took 4 from other atoms.", "atoms_tried": 2, "largest_move_of_the_rest_Å": 2.27}], "from_the_starting_surface": [{"leaves_as": "GeH(g)", "its_unpaired_electrons_in_r²SCAN+rVV10": 1, "energy_eV": {"r²SCAN+rVV10": 5.27, "RPBE": 4.0, "rev-vdW-DF2": 4.51, "HSE06": 5.09}, "methods_on_the_sign": "they agree", "bonds_cut": {"Ge–Ge": 3}, "net_bonds_gained_by_the_rest": {"Ge–Ge": 2}, "its_ligands": "It had 1 of its 1 ligand already.", "atoms_tried": 2, "largest_move_of_the_rest_Å": 1.29, "doubts": ["Some of these results are doubtful; see the notes after them."], "notes_on_the_results": {"doubts": ["It has little or no gap in r²SCAN+rVV10, and the mesh was chosen for a slab with one."]}}]}, "the_modified_layer": {"about": "All in r²SCAN+rVV10, as means over each group. For the surface's own atoms, two numbers are the values before and after the modification. Bonds are judged by distance. A back bond joins two of the starting surface's atoms, other than H and terminal groups, and counts as broken once it's 25% longer or another atom has gone into it. ICOHP (more negative for a stronger covalent bond, and not a bond energy) and the bond order ICOBI come from our DFT code's own, still provisional projection, and compare only between bonds of the same elements. Bader's charges are left out where their basins are in doubt. Löwdin's depend on the projection, and show only trends.", "added_atoms": [{"atoms": "6 F, bonded to 1 Ge", "height_over_those_Å": 1.36, "Bader_charge_e": -0.72, "Löwdin_charge_e": -0.48, "F–Ge": {"length_Å": 1.762, "ICOHP_eV": -6.63, "ICOBI": 0.65}}], "lowest_and_highest_added_atom_over_the_starting_top_Å": [0.03, 0.03], "mean_distance_to_the_nearest_like_added_atom_Å": {"F": 4.0}, "the_surface's_atoms": [{"atoms": "6 Ge, bonded to 1 F of the added atoms", "rise_Å": -0.06, "Bader_charge_e": [0.31, 0.67], "change_of_Löwdin_charge_e": 0.5, "back_bonds_an_atom": {"before": 3.0, "kept": 3.0}, "kept_back_bonds": {"to": "Ge", "length_Å": [2.433, 2.433], "ICOHP_eV": [-5.32, -5.44], "ICOBI": [0.921, 0.883]}}], "broken_back_bonds_in_the_cell": 0}, "levels_eV": {"about": "The edges are the highest filled and lowest empty levels on the mesh, from the vacuum over the top face. The whole slab's are often states of its untreated back, so the upper half's take only levels with a third or more of their weight above about the starting slab's middle, and can jump by 1 eV or more as a level crosses that share. They are a thin slab's, which may be surface states, and aren't the bulk's ionisation energy or electron affinity.", "edges": {"r²SCAN+rVV10": {"before": {"whole_slab": [-4.43, -3.41], "upper_half": [-4.43, -3.41]}, "after": {"whole_slab": [-5.64, -4.59], "upper_half": [-5.64, -4.59]}}, "HSE06": {"before": {"whole_slab": [-4.59, -3.19], "upper_half": [-4.59, -3.19]}, "after": {"whole_slab": [-5.85, -4.42], "upper_half": [-5.85, -4.42]}}}, "rise_of_the_vacuum_level_over_the_held_atoms'_potential": {"r²SCAN+rVV10": 1.24, "RPBE": 1.16, "rev-vdW-DF2": 1.2, "HSE06": 1.28}}, "other_structures": {"others_that_r²SCAN+rVV10_relaxed_to_within_0.01_to_0.2_eV_a_cell": 5, "some_with_other_sites_or_bonds (which needn't be the next lowest)": [{"r²SCAN+rVV10_energy_above_this_one_eV_a_cell": 0.84, "added_atoms": "6 F bonded to 1 Ge. Broken bonds of the surface's own: 1. New ones: 1."}]}, "structure": {"about": "Relaxed in r²SCAN+rVV10, in Cartesian Å, and without its 48 deepest atoms.", "cell": [[12.0, 0.0, 0.0], [0.0, 11.313, 0.0], [0.0, 0.0, 30.0]], "added": ["F 0.00 3.89 12.48", "F 8.00 3.89 12.48", "F 0.00 9.55 12.48", "F 4.00 3.89 12.48", "F 4.00 9.55 12.48", "F 8.00 9.55 12.48"], "others": ["H 10.00 0.49 12.48", "H 2.00 0.49 12.48", "H 6.00 0.49 12.48", "H 10.00 6.15 12.48", "H 2.00 6.15 12.48", "H 6.00 6.15 12.48", "Ge 10.00 1.39 11.24", "Ge 6.00 1.39 11.24", "Ge 2.00 1.39 11.24", "Ge 2.00 7.05 11.24", "Ge 6.00 7.05 11.24", "Ge 10.00 7.05 11.24", "Ge 8.00 2.77 11.12", "Ge 12.00 2.77 11.12", "Ge 12.00 8.42 11.12", "Ge 4.00 2.77 11.12", "Ge 4.00 8.42 11.12", "Ge 8.00 8.42 11.12", "Ge 10.00 0.00 9.23", "Ge 2.00 0.00 9.23", "Ge 2.00 5.66 9.23", "Ge 6.00 0.00 9.23", "Ge 10.00 5.66 9.23", "Ge 6.00 5.66 9.23", "Ge 0.00 9.90 9.19", "Ge 0.00 4.24 9.19", "Ge 4.00 9.90 9.19", "Ge 4.00 4.24 9.19", "Ge 8.00 9.90 9.19", "Ge 8.00 4.24 9.19"]}, "beyond_DFT": {"method": "The RPA is exact exchange and the random-phase approximation's correlation on PBEsol's orbitals, in our DFT code, as single points without spin on the r²SCAN+rVV10 structures, and rSE adds renormalised single excitations. The slabs have one shifted k-point, or 2×2 where that needed a large correction, and 10 Å or more of vacuum, and the response a cutoff of 200 eV, with our DFT code's own corrections for the mesh and that cutoff. A 2×2 mesh moved three such energies by at most 2%, and six with large corrections by 1 to 22% (about 0.02 eV at most). 400 eV moved three on Si(100) by about 1%. These values haven't been checked against measurements.", "k_mesh": "1×1", "reaction": "H(surface) + HF(g) → F(surface) + H₂(g)", "mean_from_the_starting_surface_eV": {"RPA": -0.33, "RPA+rSE": -0.59}}, "run_times": ["r²SCAN+rVV10 relaxation of the starting surface in our DFT code, with other functionals' single points (84 atoms): 1,181 s on 16 vCPUs (AMD EPYC).", "r²SCAN+rVV10 relaxations of a gas in our DFT code, with other functionals' single points, 7 runs (2 to 5 atoms): 29 to 1,851 s each on 8 vCPUs (AMD EPYC).", "relaxations with the treatment undone, on the learned potential PET-MAD-S (1.6): 44 s on 16 vCPUs (Intel Xeon 6975P-C).", "r²SCAN+rVV10 relaxations of the surfaces that products leave behind, in our DFT code, with other functionals' single points (82 atoms): 1,580 s on 16 vCPUs (AMD EPYC).", "HSE06 single points in our DFT code, from r²SCAN+rVV10's states, 3 runs (82 to 84 atoms): 74 to 195 s each on one H100.", "a look for atoms to remove, on the learned potential PET-MAD-S (1.6): 17 s on 16 vCPUs (Intel Xeon).", "basin hopping on the learned potentials PET-MAD-XS and PET-MAD-S (1.6), 2 runs (84 atoms): 868 to 955 s each on 16 vCPUs (AMD EPYC, Intel Xeon).", "r²SCAN+rVV10 relaxations of a coverage's candidates in our DFT code, with other functionals' single points (84 atoms): 10,688 s on 16 vCPUs (Intel Xeon).", "relaxations with a learned potential, and not DFT (84 atoms): 1 s on one shared H100.", "r²SCAN+rVV10 relaxations of the surfaces that products leave behind, in our DFT code, with other functionals' single points, 2 runs (81 to 82 atoms): 5,890 to 13,013 s each on 32 vCPUs (AMD EPYC 9755).", "the RPA on PBEsol's orbitals, in our DFT code, 3 runs (2 to 84 atoms): 11 to 63 s each on one H100.", "the RPA on PBEsol's orbitals, in our DFT code (2 atoms): 10 s on one H200."]}